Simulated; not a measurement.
{"formula": "Ba4Ga4Al", "space_group": "P4_2/n", "property": "Bader charges", "method": {"name": "r²SCAN, with Bader's analysis of the density", "program": "our DFT code", "known_error": "In our tests on over 100 crystals, our DFT code's and VASP's mean charges of an element differed by 0.01 e in the median, and by about 0.3 e at most, in perchlorates, where our DFT code's match a calculation with all the electrons."}, "notes": ["A Bader charge is not an oxidation state: in a salt it's usually smaller, and in an alloy it also counts how the atoms share the space.", "Our own script averages the atoms' charges, and gives any maximum of the density on a bond between two like atoms of a non-metal or metalloid to those atoms.", "Electrons between the atoms, as in an electride, count as an atom's unless the density has a maximum there."], "caution": "The crystal's structure or ground state is in some doubt; see the notes after the results.", "structure": {"origin_choice": 2, "cell": {"a": 10.223, "c": 5.874}, "sites": [["Ba", "8g", 0.0545, 0.6542, 0.635], ["Ga", "8g", 0.1097, 0.2905, 0.8835], ["Al", "2a", 0.25, 0.25, 0.25]], "relaxed_in": "r²SCAN", "starting_structure": "a calculated one from the Alexandria database"}, "values": {"mean_charges_e": {"Ba": 0.95, "Ga": -1.06, "Al": 0.45}, "mean_basin_volumes_Å3": {"Ba": 37.0, "Ga": 35.1, "Al": 18.6}}, "ground_state": {"method": "r²SCAN", "program": "our DFT code", "energy_above_hull_meV_per_atom": 105, "magnetic_order": "ferromagnetic", "kind_of_order_is_decided_in_this_method": false}, "notes_on_the_results": {"notes": ["The remaining notes are on the crystal's structure and ground state.", "The magnetic order is undecided, since a rougher run with opposed spins, which are slight within the atomic spheres, ended near or below parallel spins and wasn't followed up. DFT often gives a metal weak moments that the real one lacks, so this one's may not be real."]}, "run_times": {"this_property": ["Our DFT code, r²SCAN single point with Bader charges, 2 runs (18 atoms, 160 k-points, spin-polarised): 79 s to 2.2 min each on 16 vCPUs (Intel Xeon)."]}}